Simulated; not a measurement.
{"formula": "BaAu11Si", "space_group": "C2/m", "property": "optical response and colour of a metal", "method": {"name": "r²SCAN", "program": "dft", "known_error": "In our tests on 21 metals, its reflectance near 633 nm missed the measured one by 4 percentage points in the median, but by 19 to 28 in copper, TiN and AuAl₂, and in an earlier test by 38 in VN."}, "notes": ["The spectrum is that of independent particles, without local fields or spin–orbit coupling. The free electrons' damping isn't calculated, but taken as 0.1 eV. The transitions between bands are smeared by 0.1 eV, and their lifetimes, which would smooth peaks and dips, are left out.", "A reflectance is a flat surface's at normal incidence, and the colour is that of its mirror reflection in daylight. They and ε are means over polarisations. The film is free-standing and has that mean ε, and the sunlight is AM1.5G. The sphere is far smaller than the wavelength, and a value for a range is a mean over photon energy.", "r²SCAN puts the filled d bands of Au too high, so any transitions from them begin too low, in a true metal by some tenths of an eV.", "The lowest plasmon is taken as the first energy at which ε₁ rises through zero with an ε₂ under 2, or under 5 if that zero is sharp."], "values": {"unscreened_plasma_energy_of_free_electrons_eV": 4.2, "least_unscreened_plasma_energy_over_polarisations_eV": 3.88, "polarisation_of_plasmon_and_onset": "in the direction in which the crystal conducts best", "lowest_plasmon_eV": null, "interband_onset_eV": null, "reflectance_percent": {"450 nm": 50, "550 nm": 62, "633 nm": 68, "650 nm": 68}, "permittivity_at_633_nm": {"ε1": -12, "ε2": 16}, "interband_ε2": {"0.5 eV": 98, "0.75 eV": 68, "1 eV": 49, "1.25 eV": 35, "1.5 eV": 24, "2 eV": 14, "3 eV": 8.8, "5 eV": 5.2}, "plasmonic_quality_−ε1/ε2_at_633_nm": 0.76, "colour_CIELAB": {"L*": 83, "a*": 2, "b*": 12, "C*": 12}, "sunlight_absorbed_by_an_opaque_piece_percent": 33, "daylight_through_a_10_nm_film_percent": 34, "width_of_hyperbolic_range_eV": 0.0, "absorption_of_a_small_sphere_in_water_um2_per_um3": {"400 to 700 nm": 24, "700 to 1350 nm": 3.9}, "mean_interband_ε2_from_800_to_2500_nm": 52}, "structure": {"cell": {"a": 5.527, "b": 13.224, "c": 7.153, "beta": 103.96}, "sites": [["Ba", "2a", 0, 0, 0], ["Au", "2c", 0, 0, 0.5], ["Au", "4e", 0.25, 0.25, 0], ["Au", "8j", 0.0637, 0.3913, 0.2375], ["Au", "8j", 0.12, 0.1837, 0.3479], ["Si", "2d", 0, 0.5, 0.5]], "relaxed_in": "r²SCAN", "starting_structure": "a guess, made by putting other elements into a known structure and scaling its cell"}, "ground_state": {"method": "r²SCAN", "program": "dft", "energy_above_hull_meV_per_atom": 45, "magnetic_order": "none"}, "notes_on_the_results": {"notes": ["The free electrons' plasma energy is 4.20 eV (4.5 at 37° from c, 4.2 along b and 3.9 at 51° from a). The plasmon is given for light polarised in the direction in which the crystal conducts best. That polarisation's ε₁ first rises through zero at 5.62 eV, but with an ε₂ of 4.7 that is too damped to count as a plasmon. With such a loss a zero counts only if its width is under a fifth of its energy, and this one's width is more than that energy. That polarisation has no plasmon up to 21 eV.", "For light polarised in the direction in which the crystal conducts best, the ε₂ of the transitions between bands is already over 1 at 0.3 eV, the lowest energy that is looked at, so no onset is given.", "At 633 nm, depending on the polarisation, the reflectance runs from 66 to 69%, a contrast of 3 points.", "The absorption of a small sphere of it in water has no strong, clear peak between 0.5 and 5 eV, but rises to 78 μm² per μm³ by 5 eV. The sphere's plasmon needs ε₁ near −3.5 and a small ε₂.", "From 5.39 eV to 5.87 eV, ε₁ is negative for one polarisation and positive for another, and that is the widest of several such stretches. But to count as hyperbolic it has to be larger in size than ε₂ in both, and no such range is 0.05 eV wide. Within that stretch it comes nearest at 5.71 eV, where ε is −0.18 + 4.4i perpendicular to the bc plane and 0.19 + 4.4i along c."]}, "run_times": {"this_property": ["r²SCAN single point with independent-particle optics (13 atoms, 240 k-points, 192 bands, k·p interpolation between the k-points): 45 s on 16 vCPUs (AMD EPYC)."]}}